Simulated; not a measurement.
{"formula": "Cu3Ti2Nb2O12", "space_group": "C2/m", "property": "altermagnetism and spin splitting", "method": {"name": "r²SCAN+U (U = 3 eV on Cu and 1.4 eV on Ti)", "program": "dft", "known_error": "Its classing of a given order agreed with a second analysis for all 137 antiferromagnets in our tests, so it is as sure as the calculated order and structure."}, "notes": ["The remaining notes are on the crystal's structure and ground state.", "In our tests on ten oxides and oxychlorides of divalent Cu, the gap in r²SCAN with a U missed measured ones by 0.4 eV on average, and was from 1.0 too narrow to 0.4 too wide.", "r²SCAN+U can choose the wrong magnetic order, or give one to a crystal that really has none."], "values": {"is_altermagnet": false, "largest_spin_moment_within_a_sphere_μB": 0.69}, "structure": {"cell": {"a": 10.475, "b": 7.45, "c": 7.443, "beta": 134.69}, "sites": [["Cu", "2a", 0, 0, 0], ["Cu", "2b", 0, 0.5, 0], ["Cu", "2c", 0, 0, 0.5], ["Ti", "4e", 0.25, 0.25, 0], ["Nb", "4f", 0.25, 0.25, 0.5], ["O", "4i", 0.3148, 0, 0.0028], ["O", "4i", 0.3195, 0, 0.6303], ["O", "8j", 0.0002, 0.1886, 0.6831], ["O", "8j", 0.1887, 0.183, 0.1883]], "relaxed_in": "r²SCAN+U (U = 3 eV on Cu and 1.4 eV on Ti)", "starting_structure": "a calculated one from the Materials Project"}, "ground_state": {"method": "r²SCAN+U", "program": "dft", "energy_above_hull_meV_per_atom": 25, "magnetic_order": "antiferromagnetic"}, "notes_on_the_results": {"notes": ["In the calculated order, spins are opposed in all of the Cu1–Cu3 pairs at 3.72 Å and in all of the Cu2–Cu3 pairs at 3.72 Å. An element's sites are numbered as they come in the structure. The real crystal's pattern can be another.", "It isn't an altermagnet, since a translation takes one spin's atoms to the other's, which makes the two spins' bands the same at every k-point. None of the orders that were searched is one."]}}